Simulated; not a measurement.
{"formula": "Gd3MoO7", "space_group": "Pnma", "property": "relaxed structure and formation energy", "method": {"name": "r²SCAN+U (U = 2.7 eV on Mo)", "program": "dft", "known_error": "On oxides and halides with a U in our tests, it missed measured formation enthalpies by 0.03 eV per atom and volumes by 1% on average. Its competing phases and elements may have used any of our builds. Put on one zero, their energies agreed within 0.13 meV per atom in nine of ten, but about one magnetic run in fifty ended in another state."}, "notes": ["A learned potential took the relaxation's first steps, and DFT finished it. No distortion of lower symmetry was looked for, except any that an order of spins or orbitals brings, so the crystal may be unstable against one.", "The energies of the metals with a U, and of O₂, F₂ and Cl₂, each have a shift that is fitted to measured formation enthalpies.", "A label such as Gd1 counts that element's sites, in the structure's order.", "The formation energy is relative to ferromagnetic hcp Gd, Mo's fitted energy and O₂'s fitted energy.", "The gap in r²SCAN+U may be too narrow, but a U on Mo or W can also open a gap in a crystal that is really a metal.", "r²SCAN+U can choose the wrong magnetic order, or give one to a crystal that really has none."], "caution": "Some of these results are doubtful; see the notes after them.", "values": {"formation_energy_eV_per_atom": -3.307, "energy_above_hull_meV_per_atom": 3, "band_gap_eV": 1.24, "gap_is_direct": false, "least_direct_gap_eV": 1.4, "density_g_per_cm3": 7.59, "volume_Å3_per_atom": 13.52, "magnetic_order": "ferrimagnetic", "kind_of_order_is_decided_in_this_method": true, "net_moment_μB_per_formula_unit": 8.0, "dimensions_of_bonding": 3, "is_polar": false, "nearest_neighbours_Å": {"Mo–O": 1.87, "Gd–O": 2.28}, "neighbours": {"Gd1": "6 O (2 at 2.31, 2 at 2.35 and 2 at 2.39 Å) [distorted GdO₆ trigonal prism]", "Gd2": "7 O at 2.28 to 2.53 Å [1 more O at 3.18 Å]", "Mo": "6 O at 1.87 to 2.06 Å [MoO₆ octahedron, uneven bonds, angles 80 to 108°]", "O1": "2 Mo at 1.98 and 2.02 Å (136° apart) and 2 Gd at 2.53 Å", "O2": "1 Mo at 2.06 Å and 3 Gd (1 at 2.31, 1 at 2.33 and 1 at 2.38 Å)", "O3": "1 Mo at 1.87 Å and 2 Gd at 2.37 and 2.43 Å", "O4": "4 Gd at 2.28 to 2.39 Å"}, "shortest_distances_of_other_pairs_Å": {"Gd–Mo": 3.4, "Gd–Gd": 3.59, "Mo–Mo": 3.7}, "lowest_mixture_of_other_formulas": [{"formula": "Gd5Mo2O12", "space_group": "P1", "share_of_atoms": 0.576, "formation_energy_eV_per_atom": -3.268, "structure_is_by_analogy": true}, {"formula": "Gd6MoO12", "space_group": "R-3", "share_of_atoms": 0.288, "formation_energy_eV_per_atom": -3.485, "structure_is_by_analogy": true}, {"formula": "Gd2MoO6", "space_group": "C2/c", "share_of_atoms": 0.136, "formation_energy_eV_per_atom": -3.12, "structure_is_from": "the Materials Project"}], "energy_above_that_mixture_meV_per_atom": 3}, "structure": {"cell": {"a": 7.396, "b": 10.666, "c": 7.543}, "sites": [["Gd", "4c", 0.017, 0.25, 0.2], ["Gd", "8d", 0.2466, 0.5256, 0.0417], ["Mo", "4c", 0.4959, 0.25, 0.7548], ["O", "4c", 0.2449, 0.25, 0.6505], ["O", "8d", 0.0398, 0.1262, 0.9498], ["O", "8d", 0.0454, 0.6086, 0.3952], ["O", "8d", 0.2396, 0.6164, 0.7684]], "relaxed_in": "r²SCAN+U (U = 2.7 eV on Mo)", "before_relaxation": {"source": "a calculated one from the Alexandria database", "space_group": "Pnma", "cell": {"a": 7.488, "b": 10.727, "c": 7.64}, "sites": [["Gd", "4c", 0.0169, 0.25, 0.2006], ["Gd", "8d", 0.2488, 0.5245, 0.0377], ["Mo", "4c", 0.497, 0.25, 0.7518], ["O", "4c", 0.2457, 0.25, 0.6518], ["O", "8d", 0.0387, 0.1255, 0.9514], ["O", "8d", 0.0438, 0.6087, 0.399], ["O", "8d", 0.2404, 0.6162, 0.7672]]}}, "notes_on_the_results": {"notes": ["The hull is built from a list of measured and predicted phases of these elements, in the same method. Most of those were relaxed by a learned potential and then loosely by DFT, which in a few left the potential's cell as it was. Where a further search of such a phase's structure and magnetic order ended lower and lowers the hull, that result counts.", "Through its 6 O, Gd1 shares edges with 6 Gd and 1 Mo, and corners with 4 Gd (Gd–O–Gd 116 to 120°). Through its 7 O, Gd2 shares edges with 4 Gd and 2 Mo, and corners with 5 Gd and 2 Mo. Through its 6 O, Mo shares edges with 5 Gd, and corners with 4 Gd and 2 Mo (Mo–O–Mo 136°).", "Another structure of this formula, one from the Materials Project in space group P2_12_12_1, is level with the crystal, and has nearly the same volume.", "Occupations of the d shells' natural orbitals, out of 1 for each spin, with U = 2.7 eV on Mo: Mo, majority 0.97, 0.41, 0.40, 0.34, 0.31 and minority 0.39, 0.37, 0.30, 0.28, 0.19.", "The electrons with a U may settle in several states, and this is the lowest that a search found in this cell.", "The band gap is indirect, from a point near k = (0.38, 0.17, 0.04) to Γ. Both edges of the gap belong to the majority spin. The least direct gap within one spin lies at Γ. Here k is in the reciprocal axes of the conventional cell."]}, "run_times": {"relaxation_and_ground_state": ["The learned potential PET-OMat, first guess at the structure, which DFT may not use (44 atoms): 12 s on 4 vCPUs (AMD EPYC).", "r²SCAN+U single point (44 atoms, 3×3×3 k-mesh, spin-polarised): 63 s on 16 vCPUs (AMD EPYC).", "r²SCAN+U search for the lowest filling of the orbitals (44 atoms, 4 k-points, spin-polarised, light settings): 5.2 min on 16 vCPUs (AMD EPYC).", "r²SCAN+U search for the lowest filling of the orbitals (44 atoms, 4 k-points, spin-polarised, light settings): 66 s on 4 vCPUs (AMD EPYC).", "r²SCAN+U single point, 91 runs (spin-polarised): from 16 s to 94 s (both of those: 44 atoms, 3×3×3 k-mesh) on 16 vCPUs, summing to 54 min.", "r²SCAN+U single point, 2 runs (44 atoms, 8 k-points, spin-polarised, light settings): 21 to 22 s each on 4 vCPUs (AMD EPYC).", "r²SCAN+U relaxation (44 atoms, 36 k-points, spin-polarised, 8 steps): 76 s on 16 vCPUs (AMD EPYC).", "r²SCAN+U single point with band energies, 2 runs (44 atoms, 72 k-points, spin-polarised): 65 s (bands at 29 k-points) and 77 s (bands at 43 k-points) on 16 vCPUs (AMD EPYC).", "Together these used 17 vCPU-hours."]}}